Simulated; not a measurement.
{"formula": "PbGa2ZrCl8", "space_group": "P2/m", "property": "relaxed structure and formation energy", "method": {"name": "r²SCAN+rVV10", "program": "dft", "known_error": "On layered crystals in our tests, it missed measured formation enthalpies by 0.08 eV per atom and volumes by 1.9% on average. Its competing phases and elements may have used any of our builds. Put on one zero, their energies agreed within 0.13 meV per atom in nine of ten, but about one magnetic run in fifty ended in another state."}, "notes": ["The values with spin–orbit coupling rest on a further run, with no atom moved. All the others leave it out. In our tests on four compounds of Pb, formation energies lay 0.12 eV per atom below measured enthalpies on average without the coupling, and 0.03 below with it.", "The hull is built from a list of measured and predicted phases of these elements, in the same method. Most of those were relaxed by a learned potential and then loosely by DFT, which in a few left the potential's cell as it was.", "In our tests the cohesive energies of 22 transition metals missed by 0.4 eV per atom on average, and a compound carries its elements' errors in proportion.", "Without spin–orbit coupling, which lowers free atoms of Tl, Pb, Bi and Po, the cohesive energy is too high.", "A label such as Cl1 counts that element's sites, in the structure's order.", "Our list of phases has no other structure of this formula, so none was compared.", "The gap of a halide in r²SCAN+rVV10 is typically 25 to 35% too narrow, by our tests."], "values": {"formation_energy_eV_per_atom": -1.481, "energy_above_hull_meV_per_atom": 100, "cohesive_energy_eV_per_atom": 3.62, "band_gap_eV": 2.1, "gap_is_direct": true, "least_direct_gap_eV": 2.1, "density_g_per_cm3": 3.38, "volume_Å3_per_atom": 29.56, "magnetic_order": "none", "formation_energy_with_spin_orbit_eV_per_atom": -1.454, "band_gap_with_spin_orbit_eV": 2.04, "least_direct_gap_with_spin_orbit_eV": 2.04, "dimensions_of_bonding": 2, "is_polar": false, "nearest_neighbours_Å": {"Zr–Cl": 2.42, "Ga–Cl": 2.72, "Pb–Cl": 2.85}, "neighbours": {"Pb": "6 Cl (2 at 2.85 and 4 at 2.91 Å) [PbCl₆ octahedron, angles 75 to 105°]", "Ga": "6 Cl (2 at 2.72, 2 at 3.11 and 2 at 3.14 Å, the nearest two 83° apart)", "Zr": "6 Cl (2 at 2.42 and 4 at 2.51 Å) [ZrCl₆ octahedron]", "Cl1": "2 Ga at 2.72 Å and 1 Pb at 2.85 Å", "Cl2": "1 Zr at 2.42 Å and 2 Ga at 3.11 Å", "Cl3": "1 Zr at 2.51 Å, 1 Pb at 2.91 Å and 1 Ga at 3.14 Å"}, "lowest_mixture_of_other_formulas": [{"formula": "ZrCl4", "space_group": "P2/c", "share_of_atoms": 0.417, "formation_energy_eV_per_atom": -2.161, "structure_is_from": "the Materials Project"}, {"formula": "GaCl2", "space_group": "C2/m", "share_of_atoms": 0.25, "formation_energy_eV_per_atom": -1.258, "structure_is_by_analogy": true}, {"formula": "PbCl2", "space_group": "Pnma", "share_of_atoms": 0.25, "formation_energy_eV_per_atom": -1.464, "structure_is_from": "the Materials Project"}, {"formula": "Ga", "share_of_atoms": 0.083}], "energy_above_that_mixture_meV_per_atom": 100}, "structure": {"cell": {"a": 6.732, "b": 8.212, "c": 6.426, "beta": 93.48}, "sites": [["Pb", "1a", 0, 0, 0], ["Ga", "2l", 0.5, 0.247, 0.5], ["Zr", "1b", 0, 0.5, 0], ["Cl", "2m", 0.2528, 0, 0.3731], ["Cl", "2n", 0.1857, 0.5, 0.334], ["Cl", "4o", 0.227, 0.2824, 0.8764]], "relaxed_in": "r²SCAN+rVV10", "before_relaxation": {"source": "a calculated one from the Alexandria database", "space_group": "P2/m", "cell": {"a": 6.71, "b": 8.366, "c": 6.938, "beta": 92.88}, "sites": [["Pb", "1a", 0, 0, 0], ["Ga", "2l", 0.5, 0.2435, 0.5], ["Zr", "1b", 0, 0.5, 0], ["Cl", "2m", 0.2732, 0, 0.3339], ["Cl", "2n", 0.2051, 0.5, 0.3018], ["Cl", "4o", 0.217, 0.2835, 0.8666]]}}, "notes_on_the_results": {"notes": ["DFT reaches this structure both by itself and after a learned potential has taken the relaxation's first steps. No distortion of lower symmetry was looked for, except any that an order of spins or orbitals brings, so the crystal may be unstable against one.", "Through its 6 Cl, Pb shares edges with 2 Zr, and corners with 8 Ga. Through its 6 Cl, Ga shares edges with 2 Ga, and corners with 4 Pb and 4 Zr. Through its 6 Cl, Zr shares edges with 2 Pb, and corners with 8 Ga.", "The strongest bonds, judged by their lengths, form layers, and the shortest contact between those is Ga–Cl at 3.14 Å.", "The formation energy is relative to fcc Pb, α-Ga, ω-Zr (lower in r²SCAN+rVV10 than its usual form) and Cl₂ molecules.", "The GaCl₂ in the mixture lies 30 meV per atom below a measured form, which is in space group Pnna (COD 2107309).", "No moments survive from a start with parallel spins.", "The band gap is direct, at the zone-boundary point k = (0.5, 0.5, 0). Here k is in the reciprocal axes of the conventional cell."]}, "run_times": {"relaxation_and_ground_state": ["The learned potential PET-MAD, first guess at the structure, which DFT may not use (12 atoms): 9 s on 4 vCPUs (AMD EPYC).", "r²SCAN+rVV10 single point, 3 runs (12 atoms): from 9 s (16 k-points) to 15 s (36 k-points, spin-polarised) on 4 vCPUs (Intel Xeon), summing to 39 s.", "r²SCAN+rVV10 relaxation, 2 runs (12 atoms): 12 s (108 k-points, 2 steps) and 18 s (36 k-points, 10 steps) on 16 vCPUs (Intel Xeon).", "r²SCAN+rVV10 relaxation, 2 runs (12 atoms, 16 k-points): 15 s (8 steps) and 15 s (2 steps) on 4 vCPUs (Intel Xeon).", "r²SCAN+rVV10 single point with band energies (12 atoms, 36 k-points, bands at 74 k-points): 8 s on 16 vCPUs (Intel Xeon).", "r²SCAN+rVV10 single point with band energies (12 atoms, 36 k-points, bands at 17 k-points): 10 s on 4 vCPUs (Intel Xeon).", "r²SCAN+rVV10+SOC single point with band energies (12 atoms, 16 k-points, bands at 13 k-points): 11 s on 16 vCPUs (Intel Xeon).", "Together these used 19 vCPU-minutes."]}}